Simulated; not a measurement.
{"formula": "BaNb8O14", "space_group": "Pbam", "property": "lattice thermal conductivity", "of": {"temperature_K": 300}, "method": {"name": "the phonons' Boltzmann equation with three-phonon, four-phonon and isotope scattering, and wave-like tunnelling between branches, on forces from r²SCAN", "program": "The DFT code, phono3py 4.13 and FourPhonon 1.3, with our own scripts for the force constants", "known_error": "In our test of r²SCAN near 300 K on 44 crystals that are bonded in three dimensions, it lay typically 13% above single crystals' measured values and 50% above polycrystals', and one in ten was off by a factor of 2."}, "notes": ["The crystal is taken as perfectly ordered, and any mixing of its elements on one kind of site, as in a solid solution, would usually lower the conductivity, and greatly if their masses differ widely.", "The conductivity is a mean over directions, for the perfect lattice as it is at 0 K, whether or not that survives to this temperature.", "The force constants were fitted to the forces in 36 randomly displaced supercells, with Born charges found by perturbation theory with r²SCAN.", "The strongest bonds set the cubic forces' share, which says little of a loosely held atom.", "The carriers' medians are weighted by the heat that each mode carries, and that of the free path needn't be the product of the other two. These medians follow whichever modes still carry the heat, so more scattering can raise them.", "Branches are counted from the lowest at each wavevector.", "The phonons' mesh has 105 wavevectors, and a listed mode's share of the heat is that of all its equivalent wavevectors together. The modes nearest Γ also stand for the longer waves that the mesh misses, so their shares, and those of the lowest frequencies, depend on the mesh.", "Tunnelling between branches is in the conductivity, and is left out of the shares of the heat and of the medians.", "The grains' walls are taken to scatter every phonon. The values by axis within one grain have the bulk crystal's tunnelling.", "An element's sites are numbered in the order in which the structure lists them.", "Wavevectors q are in the reciprocal axes of the conventional cell."], "caution": "The crystal's structure or ground state is in some doubt; see the notes after the results.", "structure": {"cell": {"a": 9.379, "b": 10.283, "c": 5.956}, "sites": [["Ba", "2a", 0, 0, 0], ["Nb", "4g", 0.119, 0.3351, 0], ["Nb", "4h", 0.1185, 0.8368, 0.5], ["Nb", "8i", 0.1238, 0.5763, 0.2311], ["O", "2b", 0, 0, 0.5], ["O", "2d", 0, 0.5, 0.5], ["O", "4g", 0.2431, 0.1554, 0], ["O", "4h", 0.2305, 0.6789, 0.5], ["O", "8i", 0.0063, 0.7534, 0.2477], ["O", "8i", 0.2435, 0.9127, 0.2508]], "relaxed_in": "r²SCAN", "starting_structure": "a calculated one from the Materials Project"}, "values": {"conductivity_W_per_m_K": 6.5, "conductivity_by_axis_W_per_m_K": {"a": 5.4, "b": 6.3, "c": 7.9}, "isotopically_pure_conductivity_W_per_m_K": 6.6, "conductivity_in_100_nm_grains_W_per_m_K": 3.8, "conductivity_by_axis_within_one_100_nm_grain_W_per_m_K": {"a": 2.9, "b": 3.8, "c": 4.8}, "frequency_below_which_heat_is_carried_in_100_nm_grains_cm-1": {"50%": 77, "90%": 222}, "percent_of_heat_by_the_lowest_three_branches_in_100_nm_grains": 52, "lattice_thermal_diffusivity_mm2_per_s": 2.5, "isochoric_heat_capacity_MJ_per_m3_K": 2.59, "heat_carriers": {"median_free_path_nm": 68, "median_speed_km_per_s": 3.6, "median_lifetime_ps": 18, "percent_of_heat_capacity_that_carries_half_the_heat": 0.44}, "frequency_below_which_heat_is_carried_cm-1": {"50%": 60, "90%": 172}, "percent_of_heat_by_frequency_cm-1": {"0 to 50": 31, "50 to 75": 28, "75 to 100": 18, "100 to 125": 6, "125 to 150": 5, "150 to 175": 2, "175 to 200": 3, "200 to 225": 1, "225 to 250": 1, "over 250": 4}, "percent_of_heat_by_branch": {"1": 30, "2": 20, "3": 17, "4": 6, "5": 3, "6": 1, "7 to 138": 23}, "modes_that_carry_the_most_heat": [{"branch": 3, "at": "q = (0, 0, 1/7)", "equivalent_wavevectors": 2, "frequency_cm-1": 60, "speed_km_per_s": 7.0, "lifetime_ps": 34, "percent_of_heat": 6.1}, {"branch": 3, "at": "q = (1/5, 0, 0)", "equivalent_wavevectors": 2, "frequency_cm-1": 45, "speed_km_per_s": 6.1, "lifetime_ps": 51, "percent_of_heat": 6.0}, {"branch": 4, "at": "q = (0, 1/3, 0)", "equivalent_wavevectors": 2, "frequency_cm-1": 77, "speed_km_per_s": 5.9, "lifetime_ps": 24, "percent_of_heat": 4.7}, {"branch": 1, "at": "q = (1/5, 0, 1/7)", "equivalent_wavevectors": 4, "frequency_cm-1": 40, "speed_km_per_s": 3.6, "lifetime_ps": 55, "percent_of_heat": 4.5}, {"branch": 1, "at": "q = (1/5, 1/3, 0)", "equivalent_wavevectors": 4, "frequency_cm-1": 48, "speed_km_per_s": 3.7, "lifetime_ps": 30, "percent_of_heat": 3.5}, {"branch": 3, "at": "q = (1/5, 0, 1/7)", "equivalent_wavevectors": 4, "frequency_cm-1": 75, "speed_km_per_s": 5.9, "lifetime_ps": 16, "percent_of_heat": 3.4}, {"branch": 1, "at": "q = (1/5, 1/3, 1/7)", "equivalent_wavevectors": 8, "frequency_cm-1": 58, "speed_km_per_s": 3.6, "lifetime_ps": 19, "percent_of_heat": 3.4}, {"branch": 1, "at": "q = (1/5, 0, 0)", "equivalent_wavevectors": 2, "frequency_cm-1": 30, "speed_km_per_s": 4.1, "lifetime_ps": 57, "percent_of_heat": 3.1}], "heat_capacity_weighted_anharmonic_linewidth_percent_of_frequency": 1.3, "cubic_forces_at_classical_thermal_displacements_percent_of_harmonic": 14, "four_phonon_percent_of_heat_carrying_phonons_scattering": 3, "tunnelling_percent_of_conductivity": 7}, "ground_state": {"method": "r²SCAN", "program": "dft", "energy_above_hull_meV_per_atom": 0, "magnetic_order": "none"}, "notes_on_the_results": {"notes": ["The conductivity would be 3% higher without four-phonon scattering, and unchanged in the relaxation-time approximation.", "Our own correction for the longest sound waves, which phono3py's mesh samples poorly, gives 20% of the conductivity.", "Tunnelling isn't calculated again for the mean values without four-phonon scattering, with one isotope of each element and in grains, but is held at 0.45 W/(m K).", "By the fitted force constants, the lowest optical mode at Γ is 81 cm⁻¹, moving the atoms mostly along c, with 84% of its kinetic energy on Ba and 15% on Nb (12% on Nb2); and the lowest mode of the waves that double the cell, at q = (0, 1/2, 0), is 64 cm⁻¹, moving the atoms mostly along c, with 54% of its kinetic energy on Nb (25% on Nb3 and 16% on Nb2), 33% on Ba and 13% on O.", "A separate calculation of its harmonic spectrum, by frozen waves, found no imaginary mode at its own wavevectors.", "The remaining notes are on the crystal's structure and ground state.", "In r²SCAN, a gap as narrow as this crystal's is often half the real one, or less."]}, "run_times": {"this_property": ["Drawing of randomly displaced supercells: 3 s on 4 vCPUs (Intel Xeon).", "r²SCAN single point, 40 runs: from 77 s (138 atoms, 12 k-points) to 13 min (230 atoms, 32 k-points) on 16 vCPUs (AMD EPYC), summing to 2.5 h.", "r²SCAN DFPT permittivity and Born charges with their ground state (46 atoms, 72 k-points, further k-points of its own for the field's response): 7.8 min on 16 vCPUs (AMD EPYC).", "phono3py and FourPhonon, phonon Boltzmann transport with three-phonon scattering and randomly sampled four-phonon processes, after a fit of force constants to given forces (46 atoms, 105 three-phonon q-points): 10 min on 16 vCPUs (AMD EPYC).", "Together these used 44 vCPU-hours."]}}